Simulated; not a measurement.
{"formula": "Rb2CuCl4·2H2O", "space_group": "P4_2/mnm", "property": "magnetic ordering temperature, exchange couplings and magnons", "method": {"name": "r²SCAN+U (U = 3 eV on Cu) fit to collinear orders' energies, with a classical Monte Carlo", "program": "The DFT code and UppASD 6.0.2", "known_error": "Our tests had too few crystals with such spins to give its error."}, "notes": ["These values belong to the calculated collinear order, which may well not be the real one, and another order would have others.", "The couplings are from the energies of collinear orders, with the relaxed crystal held. 12 runs were made, in cells of up to 52 atoms. The k-meshes have 12 to 27 points.", "The magnons are from linear spin-wave theory without anisotropy.", "Without a U, this fit gave KCuF₃ five times its measured temperature, so with spins on Cu its temperatures may be far too high.", "The Curie–Weiss temperature is much rougher than an ordering temperature, and can have the wrong sign where couplings compete.", "A coupling's neighbours are the number of such pairs that an atom of its first site has, on average.", "With the same couplings, quantum spins S would have mean-field and Curie–Weiss temperatures (S + 1)/S times as large as these classical ones.", "With a U the couplings and magnons may still be too strong. Classical spins order too low, which can hide that in the temperature.", "The remaining notes are on the crystal's structure and ground state.", "In our tests on five chlorides and bromides, the gap in r²SCAN with a U was up to 1.5 eV too narrow.", "r²SCAN+U can choose the wrong magnetic order, or give one to a crystal that really has none."], "caution": "The crystal's structure or ground state is in some doubt; see the notes after the results.", "structure": {"cell": {"a": 7.612, "c": 8.028}, "sites": [["Rb", "4d", 0, 0.5, 0.25], ["Cu", "2a", 0, 0, 0], ["O", "4e", 0, 0, 0.2445], ["H", "8j", 0.0738, 0.0738, 0.3165], ["Cl", "4f", 0.2104, 0.2104, 0], ["Cl", "4g", 0.2828, 0.7172, 0]], "relaxed_in": "r²SCAN+U (U = 3 eV on Cu)", "starting_structure": "a measured one from the Crystallography Open Database"}, "values": {"curie_temperature_K": 1.8, "mean_field_temperature_K": 2.3, "curie_weiss_temperature_K": 2.3, "model_keeps_the_order": true, "magnon_bandwidth_meV": 2.2, "spin_wave_stiffness_meV_Å2": 9.0, "exchange_stiffness_pJ_per_m": 0.02, "mean_spins_with_what_they_induce_μB": {"Cu": 1.0}, "chief_couplings": [{"pair": "Cu–Cu", "distance_Å": 6.71, "neighbours": 8, "J_meV": 0.07}, {"pair": "Cu–Cu", "distance_Å": 7.61, "neighbours": 4, "J_meV": 0.01}]}, "measured": ["Measured: Curie temperature 1.02 K (single crystal, magnetic susceptibility)."], "ground_state": {"method": "r²SCAN+U", "program": "dft", "energy_above_hull_meV_per_atom": 1, "magnetic_order": "ferromagnetic", "kind_of_order_is_decided_in_this_method": false}, "notes_on_the_results": {"notes": ["They are fitted to E = −Σ J e·e over pairs of unit vectors, so a positive J favours parallel spins. There are 3 couplings, out to 8.0 Å, which take in those of longer bonds. Of the couplings, 1 is too small to tell from none, and taken as none. The fit misses the energies by 0.00 meV per spin, where those energies span 0.54 meV per spin.", "All of one atom's couplings add up to: Cu +0.59 meV.", "In the model this order is stable against every small turn, so no spiral, canting or other order lies lower.", "The remaining notes are on the crystal's structure and ground state.", "The magnetic order is undecided, since the lowest states are too close to rank with confidence.", "The gap depends on the order: in r²SCAN+U and on the same k-points, another state, with opposed spins and no net moment, has a gap that is 0.11 eV wider."]}, "run_times": {"this_property": ["r²SCAN+U single point, 10 runs (52 atoms, spin-polarised): from 18 s (12 k-points) to 32 s (18 k-points) on 16 vCPUs (AMD EPYC), summing to 4.0 min.", "r²SCAN+U single point, 2 runs (26 atoms, 3×3×3 k-mesh, spin-polarised): 31 to 33 s each on 4 vCPUs (AMD EPYC).", "UppASD, classical Heisenberg Monte Carlo temperature scan with the model's ground state and spin waves (2 spins and 12 couplings per cell, supercells of some thousands of spins): 22 s on 16 vCPUs (AMD EPYC).", "Together these used 74 vCPU-minutes."]}}